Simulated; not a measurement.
{"formula": "Cs2RbHgF5", "space_group": "Immm", "property": "effective masses", "method": {"name": "r²SCAN without spin–orbit coupling or phonons, as the bare bands' conductivity masses, averaged over each edge's carriers at 300 K", "program": "The DFT code and BoltzTraP2 26.3.1", "known_error": "In our tests against HSE06 with spin–orbit coupling, r²SCAN's mean masses were 8% off for the electrons of 12 semiconductors and 13% off for the holes of nine, which were mostly too light."}, "notes": ["A carrier's mass is the harmonic mean over directions.", "The distance to the next band is the least at one k-point, among the states within 0.1 eV of the edge.", "Spin–orbit coupling on its heavy atoms can change the masses markedly.", "Values are capped at 50 mₑ. A heavier mass is only rough, and the interpolation's noise can make it far too light.", "Coordinates of k are in the reciprocal axes of the conventional cell.", "The remaining notes are on the crystal's structure and ground state.", "The gap of a halide in r²SCAN is typically 25 to 35% too narrow, by our tests.", "With spin–orbit coupling a gap in r²SCAN is usually too narrow, so it needn't be nearer the real one than the gap without."], "values": {"electron_mass_mₑ": 0.69, "electron_masses_by_direction_mₑ": {"along a": 0.61, "along c": 0.67, "along b": 0.85}, "electron_density_of_states_mass_mₑ": 0.68, "effective_density_of_conduction_states_at_300_K_per_cm3": 1.4e+19, "conduction_bottom_at": "Γ", "distance_to_the_next_conduction_band_eV": 2.42, "hole_mass_mₑ": 1.7, "hole_masses_by_direction_mₑ": {"along a": 0.59, "along b": "over 50", "along c": "over 50"}, "hole_density_of_states_mass_mₑ": 7.9, "effective_density_of_valence_states_at_300_K_per_cm3": 5.5e+20, "valence_top_at": "zone-boundary point k = (0.5, 0.5, 0)", "distance_to_the_next_valence_band_eV": 0.28}, "structure": {"cell": {"a": 4.516, "b": 6.502, "c": 14.028}, "sites": [["Cs", "4i", 0, 0, 0.2892], ["Rb", "2b", 0, 0.5, 0.5], ["Hg", "2d", 0.5, 0, 0.5], ["F", "2c", 0.5, 0.5, 0], ["F", "8l", 0, 0.2524, 0.1184]], "relaxed_in": "r²SCAN", "starting_structure": "a calculated one from the Alexandria database"}, "ground_state": {"method": "r²SCAN", "program": "dft", "energy_above_hull_meV_per_atom": 49, "magnetic_order": "none"}, "notes_on_the_results": {"notes": ["Holes, whose edge lies at the zone-boundary point k = (0.5, 0.5, 0): 0.59 mₑ along a, 100 along b and 340 along c, with a harmonic mean of 1.74. Their density-of-states mass, with all bands and valleys, is 7.87 mₑ. At the edge's own wavevector, the next band lies 0.41 eV lower. Among the states within 0.1 eV of the edge, that vertical distance falls to about 0.28 eV."]}, "run_times": {"this_property": ["r²SCAN single point with band energies, 2 runs (9 atoms, 48 k-points): 6 s (bands at 1 k-point) and 9 s (bands at 50 k-points) on 4 vCPUs (Intel Xeon).", "r²SCAN single point with band energies, 4 runs (9 atoms, 48 k-points): from 10 s (bands at 219 k-points) to 11 s (bands at 320 k-points) on 16 vCPUs (Intel Xeon), summing to 43 s.", "BoltzTraP2, band interpolation and Boltzmann transport (9 atoms, 3 bands, 484 irreducible k-points): 4 s on 4 vCPUs (Intel Xeon).", "Together these used 13 vCPU-minutes."]}}